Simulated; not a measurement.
{"property": "capture of carriers at a defect's level", "host": "Hf₀.₅Zr₀.₅O₂ in hafnia's polar orthorhombic form, with Hf and Zr in alternate (001) planes", "formula": "HfZrO4", "space_group": "Pc", "defect": "Mg on a site of Hf next to Y on a site of Hf", "symbol": "Mg_Hf–Y_Hf", "level": "(-1/-2)", "series": ["Capture at the levels of Mg_Hf–Y_Hf in Hf₀.₅Zr₀.₅O₂ in hafnia's polar orthorhombic form, with Hf and Zr in alternate (001) planes", "Capture at the (-1/-2) level of Mg_Hf in Hf₀.₅Zr₀.₅O₂ in hafnia's polar orthorhombic form, with Hf and Zr in alternate (001) planes, alone and with a neighbouring defect", "Capture at the (-1/-2) level of Y_Hf in Hf₀.₅Zr₀.₅O₂ in hafnia's polar orthorhombic form, with Hf and Zr in alternate (001) planes, alone and with a neighbouring defect"], "method": "Every value is calculated by DFT, and not measured, in our plane-wave PAW DFT code. Each is under its method's name: the screened hybrid HSE06; DD-r²SCAN, which is r²SCAN with a share of 1/ε∞ = 0.205 of unscreened exact exchange; the middle-range hybrid HISS; or plain r²SCAN, whose gap is too narrow. The cell has 144 sites, on r²SCAN's lattice, with one mean-value k-point and smooth cutoffs centred on 510 eV (HSE06 and HISS) and 540 eV (DD-r²SCAN and r²SCAN). Each charge's start came from a search of many sites, shapes and spins in r²SCAN and HSE06, on an earlier build. HSE06 relaxed those starts. To find two states that a downhill path joins, one charge's structure is then given the other charge and relaxed. Each method relaxed both states at those spins, and followed each along the line through the minima, with closed shells kept unpolarised. Lower electronic states were searched for at both minima's structures, and not at the other points. The points take a looser SCF tolerance than the default, which moved a test's energy by under 0.2 meV. Where the carrier leaves its orbital on the defect, the difference of the two curves is extended as a straight line. Levels have Kumagai and Oba's correction (Phys. Rev. B 89, 195205), and count from that method's own band edges. The ions beyond the cell are added, as a second vibration that a point charge displaces, to the relaxation energies, Huang–Rhys factors, light, barriers and cross-sections. Cross-sections follow Alkauskas, Yan and Van de Walle (Phys. Rev. B 90, 075202), on each method's anharmonic curves. All take HSE06's electron–phonon coupling with the bands within 26 meV of the edge, uncorrected for the cell's charge, and a point charge's Sommerfeld factor at HSE06's harmonic mean mass. That analysis is by our own code. There is no spin–orbit coupling, dispersion term, vibrational entropy or narrowing of the gap by vibrations.", "lab_check": {"result": "This kind missed most of the marks that were set before it was compared with measurements. Only its levels passed. The figures are HSE06's, mostly for Si, Ge and GaN, and no gate oxide or silicon nitride was checked.", "levels": "Passed in HSE06 and DD-r²SCAN, and missed in the other two. 55 of 57 were found, and missed by 0.13 eV on average (10% of the gap), and by up to 0.67. DD-r²SCAN's missed by 0.13, HISS's by 0.18 and r²SCAN's by 0.28. Differences within a host missed by 0.14 eV, which is 90% of their mean size, though those over 0.2 eV had the right sign in 93% of pairs. The only three in oxides (Ga₂O₃ and ZnO) were all about 0.4 eV too shallow (34 to 71% of their depth). HSE06's gaps of GaN and AlN are 8% too narrow, and the other hybrids' 5 to 16% too wide. Oxides' gaps may be further off.", "relaxation_energies": "Missed. 20 were too large by 0.17 eV on average (53% of the measured mean), as an offset and not a factor, and the other hybrids' were larger still. In GaN about 0.07 eV of that comes from how the measured ones are defined. Changes within a host were good to 28%, and those over 0.1 eV had the right sign in 96% of pairs. Ten phonon energies were 37% too low, largely as they leave out the ions beyond the cell.", "light": "Missed. All 16 energies were too low, by 0.45 eV on average (17%; DD-r²SCAN's missed by 12% and HISS's by 11%) and by up to 1.3 in ZnO, though changes over 0.2 eV within a host all had the right sign. Ten widths in GaN were within 11% on average, but their order was unreliable.", "cross_sections": "Missed badly. 30 of 44 got a value. The 16 that release under three times their relaxation energy were off by a median factor of 10, and by up to 10⁵. The other 14 were off by a median factor of about 6,000, and by up to 10¹⁰ or more, nearly all too low, as were all 7 at attractive centres.", "barriers": "Missed. The cross-sections' own had a value for only 11, which missed by 0.02 eV on average, or as much as their size. Of the 16 classical barriers on the curves, 8 were under 0.1 eV, and the rest were 0.12 to 2.3 eV. So a high barrier or a small cross-section here doesn't show that the real capture is slow."}, "known_error": "A random sample, of 69 levels of 25 defects, was repeated in HSE06 in a cell about twice as large, at one k-point. In gaps over 2 eV the levels moved by 0.3% of the gap on average, the relaxation energies by 1.5% of their mean and the barriers by 5% of theirs. In narrower gaps those were 1.3%, 7% and 27%, the last mostly in a few cases. Cross-sections typically moved under twofold, but at worst by over 10⁵ (in Ge). By the later, fuller set of those repeats, about one in nine distances between the minima, and one in seven Huang–Rhys factors, moved by 10% or more. Searching 26 crossings in all coordinates changed their barriers by about 20% of their mean, and lowered 5 by over 0.1 eV. In a small cell, VASP's HSE06 repeated 172 sums of the two relaxation energies to 0.3% of their mean in the wider gaps, and to 0.5% in the narrower. In one more it ended in another electronic state, and was 55% higher. A barrier that rests on an extended curve is rough. Searching 61 defects again, with three times the random moves, found a lower state at 7 of their 183 stable charges (4%).", "definitions": "Q is the mass-weighted distance along the straight line from the higher charge's minimum (x = 0) to the lower's (x = 1). A charge's relaxation energy is its energy at the other's structure above its own minimum. Its phonon energy is from the cell's curvature along Q about that minimum, and its Huang–Rhys factor counts the phonons in its relaxation. A barrier on the curves is the least classical energy at which the two states meet, with the carrier at its band's edge. Tunnelling or a crossing off the line can make a real activation energy far lower, and a repulsive centre's field adds to it. Marcus's is (released − λ)²/4λ, for the mean relaxation energy λ, where the two are within twofold. A capture is inverted if it releases more than the final charge's relaxation energy. Light's energies are vertical ones, between the level and that band's edge. They're given where they lie in the gap and both charges keep the carrier on the defect, and don't show that it glows. A width is at half height, for a Gaussian. It takes one vibration along the line for all those in the cell, and so is narrower than they would give wherever soft and stiff ones both take part. A cross-section is for direct capture by many phonons alone, into one final structure, and is the coefficient over √(3kT/m), with the density-of-states mass. It leaves out capture through excited or hydrogen-like states, other vibrations, Auger capture and light, so a real one can be far larger. The carrier is taken to be in its band, though many oxides trap holes by themselves. A host's atom between the sites, with an empty site beside it, has sometimes just swung aside by about 1 Å, with its bonds whole. A small v is a vacancy.", "notes_with_values_in_HSE06_unless_they_name_another_method": ["In this host HSE06 traps a hole with no defect, about 0.35 eV from its band's edge. So a defect binds one only by as much as its level is deeper than that.", "Some of these results are doubtful; see the notes after them."], "band_gap_eV": {"HSE06": 5.62, "DD-r²SCAN": 6.33, "HISS": 6.49, "r²SCAN": 4.47}, "level_above_valence_band_eV": {"HSE06": 1.9, "DD-r²SCAN": 2.0, "HISS": 2.38, "r²SCAN": 0.88}, "distance_between_the_minima_u½Å": {"HSE06": 4.81, "DD-r²SCAN": 4.81, "HISS": 4.95, "r²SCAN": 3.93}, "longest_move_of_an_atom_Å": {"HSE06": 0.79, "DD-r²SCAN": 0.78, "HISS": 0.83, "r²SCAN": 0.65}, "part_of_each_relaxation_energy_from_ions_beyond_the_cell_eV": 0.29, "states": [{"charge": -1, "net_spin_μB": 0, "structure_in_HSE06": "One Mg lies 0.31 Å from a 7-fold site of Hf, with 7 O at 1.98 to 2.41 Å. One Y lies on a 7-fold site of Hf, with 7 O at 2.14 to 3.05 Å. Those two atoms are 4.02 Å apart. Of the host's other atoms, these have drawn together: O–O from 2.72 to 1.46 Å.", "relaxation_energy_eV": {"HSE06": 2.88, "DD-r²SCAN": 2.96, "HISS": 3.75, "r²SCAN": 1.49}, "phonon_energy_meV": {"HSE06": 83, "DD-r²SCAN": 83, "HISS": 91, "r²SCAN": 74}, "Huang_Rhys_factor": {"HSE06": 35.0, "DD-r²SCAN": 36.0, "HISS": 42.0, "r²SCAN": 20.0}}, {"charge": -2, "net_spin_μB": 1, "structure_in_HSE06": "One Mg lies on a 7-fold site of Hf, with 7 O at 2.06 to 2.55 Å. One Y lies on a 7-fold site of Hf, with 7 O at 2.15 to 2.39 Å. Those two atoms are 3.94 Å apart.", "relaxation_is_a_rough_one_from_an_extended_curve_in": "HSE06, HISS and r²SCAN", "relaxation_energy_eV": {"HSE06": 4.19, "DD-r²SCAN": 4.25, "HISS": 4.79, "r²SCAN": 3.83}, "phonon_energy_meV": {"HSE06": 32, "DD-r²SCAN": 34, "HISS": 37, "r²SCAN": 33}, "Huang_Rhys_factor": {"HSE06": 130.0, "DD-r²SCAN": 120.0, "HISS": 130.0, "r²SCAN": 110.0}}], "electron_capture": {"reaction": "Mg_Hf–Y_Hf(-1) + e⁻ → Mg_Hf–Y_Hf(-2)", "centre": "repulsive", "energy_released_eV": {"HSE06": 3.72, "DD-r²SCAN": 4.33, "HISS": 4.12, "r²SCAN": 3.59}, "barrier_rests_on_an_extended_curve_in": "HSE06, DD-r²SCAN, HISS and r²SCAN", "barrier_on_the_curves_eV": {"HSE06": 0.02, "DD-r²SCAN": 0.0, "HISS": 0.04, "r²SCAN": 0.01}, "Marcus's_barrier_eV": {"HSE06": 0.0, "DD-r²SCAN": 0.04, "HISS": 0.0}, "emitted_light_eV": {"DD-r²SCAN": 0.08}, "no_cross_section": "No usable electron–phonon coupling was obtained."}, "hole_capture": {"reaction": "Mg_Hf–Y_Hf(-2) + h⁺ → Mg_Hf–Y_Hf(-1)", "centre": "attractive", "energy_released_eV": {"HSE06": 1.9, "DD-r²SCAN": 2.0, "HISS": 2.38, "r²SCAN": 0.88}, "barrier_rests_on_an_extended_curve_in": "r²SCAN", "Marcus's_barrier_eV": {"HSE06": 0.19, "DD-r²SCAN": 0.18, "HISS": 0.21}, "absorbed_light_that_frees_the_carrier_eV": {"DD-r²SCAN": 6.25}, "no_cross_section": "No usable electron–phonon coupling was obtained."}, "agreement_between_methods": {"the_level_lies": {"in the gap's lower half": "HSE06, DD-r²SCAN, HISS and r²SCAN"}, "the_lower_barrier_on_the_curves_is": {"the electron's": "HSE06, DD-r²SCAN, HISS and r²SCAN"}, "the_electron's_capture_is": {"not inverted": "HSE06, HISS and r²SCAN", "inverted": "DD-r²SCAN"}, "the_hole's_capture_is": {"not inverted": "HSE06, DD-r²SCAN, HISS and r²SCAN"}, "range_of_λ_among_the_hybrids_as_percent_of_its_mean": 19}, "atoms_in_HSE06": {"orbital_that_takes_the_carrier": "By Löwdin's projections at x = 0.43 and one k-point, which can make like atoms differ, it has 47% on O2 (mostly p) and 36% on O10 (mostly p), and 2% on the half of the atoms that is furthest from the defect.", "bonds_and_near_distances_that_change_most_Å_from_-1_to_-2": ["O10–O2 1.464 → 2.576", "O2–Y1 3.130 → 2.386", "O10–Zr2 2.889 → 3.235", "Zr1–O10 2.344 → 2.086", "O10–Hf1 2.170 → 1.997", "O13–Mg1 2.409 → 2.552"], "columns": "atom | place at x = 0, in Å from the defect's middle | move to x = 1, in Å | moments at x = 0 and 1, in μB | Bader charges likewise", "nearest_atoms": ["Mg1 | 1.38 -1.47 0.06 | 0.10 0.17 -0.05 | 0.00 0.01 | 1.77 1.77", "Y1 | -1.38 1.47 -0.06 | 0.04 -0.01 -0.03 | 0.00 0.01 | 2.26 2.26", "O1 | -0.08 -2.26 1.15 | 0.03 0.03 -0.04 | 0.00 0.00 | -1.43 -1.41", "O2 | 1.35 0.24 -0.97 | -0.79 0.06 0.03 | 0.00 0.80 | -0.77 -0.89", "O3 | 2.62 -2.65 1.18 | 0.01 0.02 -0.01 | 0.00 0.00 | -1.42 -1.41", "O4 | -2.13 -0.35 -0.91 | -0.04 0.01 -0.03 | 0.00 0.03 | -1.40 -1.38", "O5 | -2.75 2.55 1.19 | 0.01 0.00 0.00 | 0.00 0.00 | -1.38 -1.39", "O6 | 2.46 -2.59 -1.42 | 0.00 -0.05 0.01 | 0.00 0.00 | -1.43 -1.42", "O7 | 1.91 -0.24 1.81 | 0.00 0.04 -0.03 | 0.00 0.01 | -1.37 -1.39", "O8 | -0.70 0.44 1.81 | -0.03 0.03 0.04 | 0.00 0.00 | -1.37 -1.36", "O9 | -0.13 2.74 -1.43 | -0.03 0.13 -0.01 | 0.00 0.00 | -1.42 -1.41", "O10 | 2.80 0.00 -0.95 | 0.30 -0.18 0.06 | 0.00 0.06 | -0.81 -1.37", "O11 | 0.00 2.87 1.17 | 0.01 0.00 0.00 | 0.00 0.00 | -1.40 -1.40", "O12 | -2.94 2.54 -1.42 | 0.00 0.00 -0.01 | 0.00 0.00 | -1.39 -1.39", "O13 | -0.29 -2.31 -1.46 | -0.02 -0.02 -0.04 | 0.00 0.02 | -1.38 -1.36", "Zr1 | 3.62 -1.28 -2.73 | -0.01 0.07 0.11 | 0.00 0.00 | 2.73 2.74", "Zr2 | 1.14 1.51 -2.77 | -0.08 0.00 0.02 | 0.00 0.00 | 2.73 2.73", "Hf1 | 4.01 1.59 -0.12 | -0.04 -0.14 -0.03 | 0.00 0.00 | 2.77 2.76"]}, "curves_in_HSE06": {"columns": "x | Q in u½Å | the cell's energy in eV above its own minimum, of Mg_Hf–Y_Hf(-1) | of Mg_Hf–Y_Hf(-2). Brackets mark a point that the curve leaves out, as one charge's electrons are changing their state there or before it, and a dash one that wasn't obtained.", "points": ["-0.29 | -1.41 | 2.667 | –", "-0.23 | -1.12 | 1.452 | –", "-0.17 | -0.80 | 0.631 | –", "-0.12 | -0.55 | 0.270 | (4.139)", "0.00 | 0.00 | 0.000 | (3.687)", "0.14 | 0.69 | 0.250 | 2.463", "0.29 | 1.37 | 0.769 | 1.408", "0.43 | 2.06 | 1.346 | 0.749", "0.57 | 2.75 | 1.858 | 0.370", "0.71 | 3.43 | 2.233 | 0.161", "0.86 | 4.12 | 2.453 | 0.047", "1.00 | 4.81 | 2.594 | 0.000", "1.26 | 6.06 | (2.914) | 0.253", "1.39 | 6.69 | (3.222) | 0.618", "1.57 | 7.55 | (3.915) | 1.417", "1.75 | 8.41 | – | 2.624"]}, "host_crystal": {"primitive_cell_Å": ["0.0000 5.0511 0.0000", "-0.0077 0.0000 5.0781", "5.2654 0.0000 -0.0080"], "supercell_matrix": [[-2, 1, -1], [1, -2, -1], [-1, -2, 1]], "nearest_image_Å": 12.5, "means_over_directions_in_r²SCAN": {"optical_permittivity": 4.88, "static_permittivity": 23.6, "mean_longitudinal_optical_phonon_meV": 83}, "masses_of_one_band_and_valley_in_HSE06": {"electron": {"density_of_states": 1.8, "harmonic_mean": 1.8}, "hole": {"density_of_states": 2.5, "harmonic_mean": 1.7}}}, "notes_on_the_results": {"notes_with_values_in_HSE06_unless_they_name_another_method": ["At the other charge's structure Mg_Hf–Y_Hf(-1) has a lower electronic state than the one whose values are given: by 0.86 eV in HSE06 (net spin 2 μB), 1.10 eV in DD-r²SCAN (net spin 2 μB), 1.44 eV in HISS (net spin 2 μB) and 0.39 eV in r²SCAN (net spin 2 μB).", "Mg_Hf–Y_Hf(-2) is never the lowest charge (a negative U), by at least 0.26 eV: -1 and -3 are equal at 1.64 eV from the valence band's edge.", "In HSE06, DD-r²SCAN, HISS and r²SCAN an atom moves by over 0.6 Å, so one straight vibration describes the change only roughly.", "In DD-r²SCAN the carrier changes its orbital on the defect between the minima. The curves keep to one orbital, so barriers beyond that change are less sure.", "In r²SCAN the relaxation energy of Mg_Hf–Y_Hf(-1) is from a calculated point that the curves leave out, where the carrier has partly spread. The extended curve passes above it, at 1.95 eV, since the spreading lowers that point and the extension can overshoot, so the hole's barrier is rough."]}, "run_times": ["HSE06 relaxation and search for lower electronic states in our DFT code, 3 runs (144 atoms): 29 to 55 s each on one H100.", "HSE06 in our DFT code: both charges' relaxations, the points of both curves, and the searches for lower electronic states (144 atoms): 304 s on one H100.", "HSE06 relaxation of the perfect supercell, and band edges in the primitive cell, in our DFT code (144 atoms): 24 s on one H200.", "HSE06 electron–phonon couplings with the band edges in our DFT code (144 atoms): 67 s on one H100.", "DD-r²SCAN in our DFT code: both charges' relaxations, the points of both curves, and the searches for lower electronic states (144 atoms): 425 s on one H100.", "DD-r²SCAN relaxation of the perfect supercell, and band edges in the primitive cell, in our DFT code (144 atoms): 24 s on one H200.", "HISS in our DFT code: both charges' relaxations, the points of both curves, and the searches for lower electronic states (144 atoms): 413 s on one H100.", "HISS relaxation of the perfect supercell, and band edges in the primitive cell, in our DFT code (144 atoms): 34 s on one H200.", "r²SCAN in our DFT code: both charges' relaxations, the points of both curves, and the searches for lower electronic states (144 atoms): 1,095 s on 32 vCPUs (Intel Xeon 6975P-C).", "r²SCAN relaxation of the perfect supercell, and band edges in the primitive cell, in our DFT code (144 atoms): 17 s on 32 vCPUs (AMD EPYC)."]}